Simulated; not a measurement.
{"formula": "YPd2Cu2Ag", "space_group": "Imm2", "property": "orbital make-up of the electronic states", "method": {"name": "r²SCAN, with Löwdin's projections of the states", "program": "our DFT code", "known_error": "In our tests on 61 crystals, our DFT code and VASP agreed within 0.05 eV on a centre and 1 point on a share nine times in ten, but another choice of orbitals often changes a share by 10 to 60% of itself, and typically moves a centre by 0.1 eV, or by 0.3 for an early metal's d and 0.7 for a metal's p."}, "notes": ["Our DFT code projects the states on free atoms' orbitals, made orthogonal by Löwdin's method, and our own script averages over energy, so counts and shares are approximate.", "A shell's centre is the mean energy of the middle 80% of its filled states, over all its element's atoms, and its marks are the means around their 10% and 90% points. Its count includes its share of the bonds, so a formally empty shell has one too.", "Energies are from the Fermi level, and states are counted down to −12 eV, or −17 for Y 4d. A shell may have gaps between its marks, so its centre is a mean and needn't be a level. Weight in a distant band can pull a mark far out, and the centre too.", "Densities of states are of both spins, and are converged to about 5%, except beside narrow peaks and in dips. Those at the Fermi level are averaged over about 0.1 eV, so beside a steep edge they take in its tail.", "The d shell of Y is wide enough to take in part of the neighbours' states, so its weight in the filled states and at the Fermi level can be too high."], "caution": "Some of these results are doubtful; see the notes after them.", "values": {"filled_shells": {"Y 4d": {"electrons_per_atom": 2.1, "centre_eV": -2.9, "lower_mark_eV": -5.5, "upper_mark_eV": -0.7}, "Pd 4d": {"electrons_per_atom": 9.4, "centre_eV": -3.2, "lower_mark_eV": -5.0, "upper_mark_eV": -1.6}, "Cu 3d": {"electrons_per_atom": 9.7, "centre_eV": -2.93, "lower_mark_eV": -4.3, "upper_mark_eV": -1.8}, "Ag 4d": {"electrons_per_atom": 9.8, "centre_eV": -4.93, "lower_mark_eV": -5.6, "upper_mark_eV": -3.1}}, "states_at_the_fermi_level_per_eV_per_atom": 0.26, "mean_states_per_eV_per_atom_in_ranges_from_the_fermi_level": {"−1.5 to 0 eV": 0.44, "−0.3 to 0 eV": 0.23, "0 to 0.3 eV": 0.31, "0 to 1.5 eV": 0.43}, "shares_at_the_fermi_level_percent": {"Y 4d": 25, "Pd 4d": 15, "Cu 3d": 9, "Ag 4d": 1, "the rest": 49}, "states_at_the_fermi_level_per_eV_per_atom_of_its_element": {"Y 4d": 0.4, "Pd 4d": 0.12, "Cu 3d": 0.073, "Ag 4d": 0.022}}, "structure": {"cell": {"a": 4.988, "b": 5.427, "c": 7.167}, "sites": [["Y", "2a", 0, 0, 0], ["Pd", "4d", 0, 0.2498, 0.3719], ["Cu", "4c", 0.2508, 0, 0.6183], ["Ag", "2b", 0, 0.5, 0.757]], "relaxed_in": "r²SCAN", "starting_structure": "a calculated one, made by putting other elements into a structure from the Materials Project or the Crystallography Open Database and relaxing it with the learned potential PET-OMat"}, "ground_state": {"method": "r²SCAN", "program": "our DFT code", "energy_above_hull_meV_per_atom": 0, "magnetic_order": "none"}, "notes_on_the_results": {"notes": ["Within 1.5 eV of the Fermi level the density of states, per eV and atom and averaged over about 0.1 eV, is highest (0.82) at the lower end of that range. Within 1.5 eV of the Fermi level it is lowest (0.20) at −0.50 eV.", "The rest of the states lies in shells that aren't named, such as most elements' outer s, or in no orbital, as between the atoms. At the Fermi level it is so large that the named shells are a poor description. Most metals' empty p shells aren't projected on, so their neighbours' counts and shares take in part of that weight."]}, "run_times": {"this_property": ["Our DFT code, r²SCAN single point with density of states (6 atoms, 9×9×9 k-mesh, 16×16×16 k-mesh for the density of states): 33 s on 16 vCPUs (AMD EPYC)."]}}